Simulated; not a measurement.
{"formula": "Pd5InAs", "space_group": "P4/mmm", "property": "surface energy and work function", "of": {"face": "(1 0 0)", "terminations": ["Pd3As, with Pd2In at 2.01 Å beneath it as cut", "Pd2In, with Pd3As at 2.00 Å beneath it as cut"]}, "method": {"name": "r²SCAN on a slab", "program": "dft", "known_error": "In our r²SCAN tests, work functions were 0.2 eV too low on average and up to 0.7 (37 faces of 16 crystals), and five elements' mean surface energies within 21% of measurement; compounds' are untested."}, "notes": ["The surface stress is rough: in our test on one face of a metal, it went from 0.8 to 1.9 N/m with the mesh and the thickness.", "The cut breaks 21.3 Pd–Pd (2.84 to 2.85 Å), 14.2 Pd–In (2.84 to 2.85 Å) and 7.1 Pd–As (2.50 Å) bonds per nm², for the two new faces together.", "The slab's two sides differ, so its energy and stress are their means, and any pair of numbers is in the order of the terminations.", "The slab is bare and stoichiometric. A learned potential (PET-OMat) chose its cut and starting positions, from which r²SCAN relaxed it, with its middle held. A reconstruction may have been missed, and no other thickness was tried."], "structure": {"cell": {"a": 4.01, "c": 7.035}, "sites": [["Pd", "1a", 0, 0, 0], ["Pd", "4i", 0, 0.5, 0.2881], ["In", "1c", 0.5, 0.5, 0], ["As", "1b", 0, 0, 0.5]], "relaxed_in": "r²SCAN", "starting_structure": "a calculated one from the Materials Project", "slab": {"atoms": 28, "thickness_A": 16.0, "surface_cell": {"a": 4.01, "b": 7.04, "gamma": 90.0}}}, "values": {"mean_surface_energy_J_per_m2": 1.38, "work_function_eV": [4.87, 4.26], "mean_tensile_surface_stress_averaged_over_directions_N_per_m": 1.2, "outer_atoms_move_out_from_slab_middle_A": [{"Pd": -0.09, "As": 0.04}, {"Pd": -0.06, "In": -0.02}]}, "ground_state": {"method": "r²SCAN", "program": "dft", "energy_above_hull_meV_per_atom": 0, "magnetic_order": "none"}, "notes_on_the_results": {"notes": ["Another cut of this face gives 1.39 J/m²."]}, "run_times": {"this_property": ["The learned potential PET-OMat, first guess at the structure, which DFT may not use (7 atoms): 6 s on 4 vCPUs (AMD EPYC).", "The learned potential PET-OMat, screening and relaxations of candidate slabs, 3 runs (at most 112 atoms): from 28 s (1 face) to 2.1 min (13 faces) on 16 vCPUs, summing to 3.4 min.", "r²SCAN relaxation in a fixed cell, 5 runs (cell with vacuum, 4 steps): from 11 s (14 atoms, 81 k-points) to 85 s (56 atoms, 27 k-points) on 16 vCPUs (AMD EPYC), summing to 3.7 min.", "r²SCAN single point, 6 runs: from 21 s (14 atoms, 10×10×10 k-mesh) to 1.9 min (56 atoms, 56 k-points, cell with vacuum) on 16 vCPUs (AMD EPYC), summing to 5.2 min.", "r²SCAN single point, 4 runs: from 29 s (7 atoms, 1,960 k-points) to 62 s (7 atoms, 1,800 k-points) on 4 vCPUs (AMD EPYC), summing to 3.1 min.", "Together these used 3.5 vCPU-hours.", "These runs were for 5 cuts of its faces together."]}}